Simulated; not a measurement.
{"series": "Decomposition of MoO2(L) in the gas", "what_changes": "the ligand L", "about": "These values are gathered from the members' own records, and the series may have further members that aren't given here. A pair of members is compared in the methods that have both. The methods disagree on it if two put it in opposite orders, each by more than any stated margin, and it's otherwise too close to tell if one is within that margin. Signs are counted likewise. A percentage is null where the mean size is within the margin. Agreement between methods doesn't show that they're right.", "quantities": [{"quantity": "log10 of the forward rate per second of the first step of decomposition, or of a ceiling on it, at 300 °C", "methods_and_checks": ["Single points in Gaussian bases in the DFT code, on PBE0-D3(BJ) structures, for the single steps that a search with the learned potential OrbMol-v2 found likeliest. Saddles have transition-state theory's rates, and bonds that break without one a ceiling, from rejoining at every collision. The rates are for 10 Pa of the vapour in 100 Pa of N2, and are forward ones alone, so less is lost where the products rejoin. Surfaces, chains and routes of several steps aren't counted, and can be far faster. Against 5 measured rates of silanes' and aluminium alkyls' eliminations at high pressure, the rates were off by a mean factor of 18.1 in ωB97M-V, 19.8 in PBE0-D3(BJ) and 86.0 in r²SCAN-D4. As free-energy barriers, in ωB97M-V, 8 differences between them of over 0.2 eV (0.68 on average) were 29% off, and 100% had the right sign. So ωB97M-V missed our pass mark (tenfold, with differences under 50% off and 85% right in sign). No transition metal's rate was checked, nor the slowing at low pressure."], "members": [{"member": "MoO2Br", "note": "In ωB97M-V at 300 °C the fastest is MoO2Br → MoO2 + Br, which has only a ceiling. It's for single molecules, with no oligomer counted. Its own record has doubts.", "ωB97M-V": -20.6, "PBE0-D3(BJ)": -21.4, "r²SCAN-D4": -22.4, "ωB97M(2)": -22.4, "CCSD(T)": -21.8}, {"member": "MoO2Cl", "note": "In ωB97M-V at 300 °C the fastest is MoO2Cl → MoO2 + Cl, which has only a ceiling. It's for single molecules, with no oligomer counted. Its own record has doubts.", "ωB97M-V": -26.8, "PBE0-D3(BJ)": -26.7, "r²SCAN-D4": -27.7, "ωB97M(2)": -27.5, "CCSD(T)": -26.7}, {"member": "MoO2F", "note": "In ωB97M-V at 300 °C the fastest is MoO2F → MoO2 + F, which has only a ceiling. It's for single molecules, with no oligomer counted. Its own record has doubts.", "ωB97M-V": -37.8, "PBE0-D3(BJ)": -36.9, "r²SCAN-D4": -38.6, "ωB97M(2)": -38.1, "CCSD(T)": -37.7}, {"member": "MoO2I", "note": "In ωB97M-V at 300 °C the fastest is MoO2I → MoO2 + I, which has only a ceiling. It's for single molecules, with no oligomer counted. Its own record has doubts.", "ωB97M-V": -14.1, "PBE0-D3(BJ)": -15.3, "r²SCAN-D4": -15.9, "ωB97M(2)": -16.5, "CCSD(T)": -15.8}], "agreement": {"margin": 0.5, "all methods": {"on_each_member's_sign": {"agree": 4, "disagree": 0}, "on_each_pair's_order": {"agree": 6, "disagree": 0}}, "PBE0-D3(BJ) against ωB97M-V": {"on_each_member's_sign": {"agree": 4, "disagree": 0}, "on_each_pair's_order": {"agree": 6, "disagree": 0}, "mean_difference": -0.25, "mean_absolute_difference_as_percent_of_the_mean_size": 3.0, "mean_absolute_difference_in_changes_between_members_as_percent_of_their_mean_size": 9.3}, "r²SCAN-D4 against ωB97M-V": {"on_each_member's_sign": {"agree": 4, "disagree": 0}, "on_each_pair's_order": {"agree": 6, "disagree": 0}, "mean_difference": -1.33, "mean_absolute_difference_as_percent_of_the_mean_size": 5.3, "mean_absolute_difference_in_changes_between_members_as_percent_of_their_mean_size": 5.0}, "ωB97M(2) against ωB97M-V": {"on_each_member's_sign": {"agree": 4, "disagree": 0}, "on_each_pair's_order": {"agree": 6, "disagree": 0}, "mean_difference": -1.3, "mean_absolute_difference_as_percent_of_the_mean_size": 5.2, "mean_absolute_difference_in_changes_between_members_as_percent_of_their_mean_size": 9.6}, "CCSD(T) against ωB97M-V": {"on_each_member's_sign": {"agree": 4, "disagree": 0}, "on_each_pair's_order": {"agree": 6, "disagree": 0}, "mean_difference": -0.675, "mean_absolute_difference_as_percent_of_the_mean_size": 3.1, "mean_absolute_difference_in_changes_between_members_as_percent_of_their_mean_size": 8.7}}}]}